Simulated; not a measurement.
{"formula": "RbAgPS3", "space_group": "C2/m", "property": "band gap", "method": {"name": "HSE06, without phonons or spin–orbit coupling, but for the values that name the coupling", "program": "dft", "known_error": "In our tests on 80 compounds of Cu or Ag, HSE06 missed the measured gap by 0.35 eV on average, and was usually too narrow."}, "notes": ["HSE06's band edges were sought on its k-mesh, at points where the ground state's bands lie at or near their edges, and where its own levels pointed to a narrower gap. So a place that symmetry doesn't fix is usually taken from those bands, and is only rough.", "Coordinates of k are in the reciprocal axes of the conventional cell."], "values": {"band_gap_eV": 2.71, "gap_type": "indirect", "valence_top_at": "zone-boundary point k = (1, 0, −0.5)", "conduction_bottom_at": "near k = (0.33, 0, −0.53)", "least_direct_gap_eV": 2.76, "least_direct_gap_at": "zone-boundary point k = (1, 0, −0.5)", "band_gap_with_spin_orbit_eV": 2.71}, "structure": {"cell": {"a": 11.937, "b": 6.913, "c": 7.965, "beta": 114.81}, "sites": [["Rb", "4i", 0.1978, 0, 0.7246], ["Ag", "4g", 0, 0.2347, 0], ["P", "4i", 0.4772, 0, 0.3464], ["S", "4i", 0.2953, 0, 0.1974], ["S", "8j", 0.0662, 0.2535, 0.3238]], "relaxed_in": "r²SCAN+rVV10", "starting_structure": "a calculated one from the Open Quantum Materials Database"}, "ground_state": {"method": "r²SCAN+rVV10", "program": "dft", "energy_above_hull_meV_per_atom": 0, "band_gap_eV": 2.02, "magnetic_order": "none"}, "notes_on_the_results": {"notes": ["Spin–orbit coupling doesn't change the gap in r²SCAN on this structure, and so is taken not to change HSE06's."]}, "run_times": {"this_property": ["HSE06 single point with band energies (12 atoms, 30 k-points, bands at 8 k-points): 21 s on 16 vCPUs (AMD EPYC).", "r²SCAN single point, 2 runs (12 atoms): 13 s (30 k-points) and 27 s (144 k-points) on 4 vCPUs (Intel Xeon).", "r²SCAN single point with band energies, 2 runs (12 atoms, 30 k-points): 7 s (bands at 61 k-points) and 12 s (bands at 76 k-points) on 16 vCPUs (AMD EPYC).", "r²SCAN single point with band energies (12 atoms, 30 k-points, bands at 11 k-points): 11 s on 4 vCPUs (Intel Xeon).", "r²SCAN+SOC single point with band energies (12 atoms, 30 k-points, with a search for the band edges over many further k-points): 13 s on 16 vCPUs (AMD EPYC).", "Together these used 18 vCPU-minutes.", "Of these, the runs added for a study of the band edges with spin–orbit coupling (methods run: r²SCAN, r²SCAN+SOC) used 12 vCPU-minutes.", "A calculation may also rest on runs that weren't added for it."]}}